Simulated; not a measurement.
{"material": "amorphous Ca₀.₇Al₀.₃O₀.₈₄N₀.₂₁ on GaN", "family": "amorphous insulators on GaN and silicon carbide", "design": {"channel": "GaN", "host": "Ca", "guest": "Al", "share": 0.3, "nitrogen": 0.2}, "what": "one periodic stack of amorphous Ca₀.₇Al₀.₃O₀.₈₄N₀.₂₁ and GaN(0001), with two interfaces", "formula": "Al18Ca42Ga120H18N134O57", "method": "Quenched from the melt with the learned potential PET-MAD, and partly relaxed in r²SCAN with the channel's inner planes held. The barriers use this stack's line-up, HSE06 edges for the channel, and dielectric-dependent PBE0 edges for the vibrating glass. The channel is two mirrored halves, whose backs are capped with hydrogen and face each other across a gap.", "check_against_measurements": {"summary": "Barriers for holes were compared with 18 photoemission values from three groups, mostly of simple oxides on GaN. A change of insulator within one group's values was 0.63 eV off, against 1.03 eV for predicting no change, but among the metal oxides alone it was hardly better than predicting no change. Barriers for electrons failed the same check (1.6 eV off, no better than no change), and oxynitrides, the interface's own dipole and the other properties are unchecked.", "properties": {"barrier for holes": {"bar": "missed, with an error in a change of 0.63 eV, where 0.5 was allowed and predicting no change gives 1.03", "least_change_taken_as_resolved": "0.65 eV"}}, "failed": {"barrier for electrons": "an error in a change of 1.63 eV, against a bar of 0.50 and 1.60 for predicting no change"}}, "known_limit": "Against 12 measured cases on GaN and SiC, ten of this method's conduction edges were within about 0.8 eV, as often high as low. MgO's was about 3 eV too low, and that of an oxide of Al and Ti 1.5 eV too high. So a change in the barrier for electrons between insulators was no better than predicting none.", "caveats": ["By our own rule, a cell is partly crystallised if its cations' strongest Bragg peak is over half a perfect crystal's. Glassy ones have 0.15 to 0.4 of it, and some lie between.", "The hybrid's gaps of these glasses can miss those of real films by about 2 eV either way. Silica's is 9.9 eV against a measured 8.9 (Afanas'ev and Stesmans, 2000), and MgO's barriers on GaN are 2.3 eV for holes and 0.1 for electrons, against a measured 1.2 and 2.8 (Supardan and colleagues, 2019)."], "quench_ps": 13.8, "partly_crystallised": false, "strongest_bragg_peak_of_the_cations": 0.171, "barriers_ev": {"electrons": 1.41, "holes": -0.724}, "r2scan_gap_at_one_k_point_ev": 1.018, "largest_force_left_ev_angstrom": 0.124, "structure_from_learned_potential": {"lattice_angstrom": [[9.567, 5.524, 0.0], [-9.567, 5.524, 0.0], [0.0, 0.0, 51.698]], "sites_fractional": [["Ga", 0.0068, 0.4941, 0.5425], ["Ga", 0.1672, 0.8317, 0.5453], ["Ga", 0.9975, 0.9948, 0.5439], ["Ga", 0.155, 0.3176, 0.5443], ["Ga", 0.329, 0.6677, 0.5338], ["Ga", 0.3301, 0.1688, 0.5395], ["Ga", 0.4999, 0.5034, 0.5436], ["Ga", 0.6633, 0.8336, 0.542], ["Ga", 0.4957, 0.0161, 0.5448], ["Ga", 0.6669, 0.338, 0.5462], ["Ga", 0.834, 0.6692, 0.5404], ["Ga", 0.8242, 0.1627, 0.5439], ["N", 0.162, 0.6656, 0.5287], ["N", 0.3293, 0.0001, 0.5294], ["N", 0.159, 0.1618, 0.5293], ["N", 0.3259, 0.4952, 0.5326], ["N", 0.4964, 0.8398, 0.5316], ["N", 0.5014, 0.3396, 0.5307], ["N", 0.6622, 0.6667, 0.5296], ["N", 0.8307, 0.9986, 0.5312], ["N", 0.6644, 0.1707, 0.5305], ["N", 0.8379, 0.5002, 0.5313], ["N", 0.0029, 0.8342, 0.5302], ["N", 0.9951, 0.3231, 0.5304], ["Ga", 0.1628, 0.6671, 0.4912], ["Ga", 0.3328, 0.999, 0.4924], ["Ga", 0.1649, 0.1654, 0.4921], ["Ga", 0.3324, 0.4961, 0.492], ["Ga", 0.5026, 0.8378, 0.492], ["Ga", 0.5017, 0.3342, 0.4928], ["Ga", 0.6662, 0.6665, 0.4921], ["Ga", 0.8344, 0.001, 0.493], ["Ga", 0.6665, 0.1678, 0.4931], ["Ga", 0.8332, 0.4988, 0.4931], ["Ga", 0.0015, 0.8345, 0.4927], ["Ga", 0.999, 0.3313, 0.4927], ["N", 0.0, 0.5, 0.4801], ["N", 0.1667, 0.8333, 0.4801], ["N", 0.0, 0.0, 0.4801], ["N", 0.1667, 0.3333, 0.4801], ["N", 0.3333, 0.6667, 0.4801], ["N", 0.3333, 0.1667, 0.4801], ["N", 0.5, 0.5, 0.4801], ["N", 0.6667, 0.8333, 0.4801], ["N", 0.5, 0.0, 0.4801], ["N", 0.6667, 0.3333, 0.4801], ["N", 0.8333, 0.6667, 0.4801], ["N", 0.8333, 0.1667, 0.4801], ["Ga", 0.0, 0.5, 0.4422], ["Ga", 0.1667, 0.8333, 0.4422], ["Ga", 0.0, 0.0, 0.4422], ["Ga", 0.1667, 0.3333, 0.4422], ["Ga", 0.3333, 0.6667, 0.4422], ["Ga", 0.3333, 0.1667, 0.4422], ["Ga", 0.5, 0.5, 0.4422], ["Ga", 0.6667, 0.8333, 0.4422], ["Ga", 0.5, 0.0, 0.4422], ["Ga", 0.6667, 0.3333, 0.4422], ["Ga", 0.8333, 0.6667, 0.4422], ["Ga", 0.8333, 0.1667, 0.4422], ["N", 0.1667, 0.6667, 0.4299], ["N", 0.3333, 1.0, 0.4299], ["N", 0.1667, 0.1667, 0.4299], ["N", 0.3333, 0.5, 0.4299], ["N", 0.5, 0.8333, 0.4299], ["N", 0.5, 0.3333, 0.4299], ["N", 0.6667, 0.6667, 0.4299], ["N", 0.8333, 1.0, 0.4299], ["N", 0.6667, 0.1667, 0.4299], ["N", 0.8333, 0.5, 0.4299], ["N", 0.0, 0.8333, 0.4299], ["N", 1.0, 0.3333, 0.4299], ["Ga", 0.1667, 0.6667, 0.392], ["Ga", 0.3333, 1.0, 0.392], ["Ga", 0.1667, 0.1667, 0.392], ["Ga", 0.3333, 0.5, 0.392], ["Ga", 0.5, 0.8333, 0.392], ["Ga", 0.5, 0.3333, 0.392], ["Ga", 0.6667, 0.6667, 0.392], ["Ga", 0.8333, 1.0, 0.392], ["Ga", 0.6667, 0.1667, 0.392], ["Ga", 0.8333, 0.5, 0.392], ["Ga", 0.0, 0.8333, 0.392], ["Ga", 1.0, 0.3333, 0.392], ["N", 0.0, 0.5, 0.3796], ["N", 0.1667, 0.8333, 0.3796], ["N", 0.0, 0.0, 0.3796], ["N", 0.1667, 0.3333, 0.3796], ["N", 0.3333, 0.6667, 0.3796], ["N", 0.3333, 0.1667, 0.3796], ["N", 0.5, 0.5, 0.3796], ["N", 0.6667, 0.8333, 0.3796], ["N", 0.5, 0.0, 0.3796], ["N", 0.6667, 0.3333, 0.3796], ["N", 0.8333, 0.6667, 0.3796], ["N", 0.8333, 0.1667, 0.3796], ["Ga", 0.0, 0.5, 0.3418], ["Ga", 0.1667, 0.8333, 0.3418], ["Ga", 0.0, 0.0, 0.3418], ["Ga", 0.1667, 0.3333, 0.3418], ["Ga", 0.3333, 0.6667, 0.3418], ["Ga", 0.3333, 0.1667, 0.3418], ["Ga", 0.5, 0.5, 0.3418], ["Ga", 0.6667, 0.8333, 0.3418], ["Ga", 0.5, 0.0, 0.3418], ["Ga", 0.6667, 0.3333, 0.3418], ["Ga", 0.8333, 0.6667, 0.3418], ["Ga", 0.8333, 0.1667, 0.3418], ["N", 0.1667, 0.6667, 0.3294], ["N", 0.3333, 1.0, 0.3294], ["N", 0.1667, 0.1667, 0.3294], ["N", 0.3333, 0.5, 0.3294], ["N", 0.5, 0.8333, 0.3294], ["N", 0.5, 0.3333, 0.3294], ["N", 0.6667, 0.6667, 0.3294], ["N", 0.8333, 1.0, 0.3294], ["N", 0.6667, 0.1667, 0.3294], ["N", 0.8333, 0.5, 0.3294], ["N", 0.0, 0.8333, 0.3294], ["N", 1.0, 0.3333, 0.3294], ["H", 0.3333, 1.0, 0.3097], ["H", 0.1667, 0.1667, 0.3097], ["H", 0.3333, 0.5, 0.3097], ["H", 0.5, 0.8333, 0.3097], ["H", 0.6667, 0.6667, 0.3097], ["H", 0.6667, 0.1667, 0.3097], ["H", 0.8333, 0.5, 0.3097], ["H", 0.0, 0.8333, 0.3097], ["H", 1.0, 0.3333, 0.3097], ["Ga", 0.0016, 0.5007, 0.007], ["Ga", 0.1695, 0.8337, 0.9966], ["Ga", 0.9993, 0.9978, 0.9998], ["Ga", 0.1663, 0.3298, 0.0013], ["Ga", 0.3273, 0.6621, 0.0007], ["Ga", 0.3347, 0.1652, 0.9978], ["Ga", 0.4944, 0.5005, 0.9988], ["Ga", 0.6698, 0.8302, 0.9997], ["Ga", 0.5049, 0.001, 0.0014], ["Ga", 0.6668, 0.3322, 0.9991], ["Ga", 0.8336, 0.6659, 0.9989], ["Ga", 0.8335, 0.1672, 0.998], ["N", 0.1664, 0.6691, 0.0134], ["N", 0.3349, 0.9995, 0.0118], ["N", 0.1684, 0.1634, 0.012], ["N", 0.3318, 0.4991, 0.0131], ["N", 0.4992, 0.829, 0.0116], ["N", 0.4998, 0.336, 0.0111], ["N", 0.6651, 0.6607, 0.0118], ["N", 0.8332, 0.0004, 0.012], ["N", 0.6702, 0.1688, 0.0128], ["N", 0.8324, 0.4989, 0.0119], ["N", 0.0002, 0.8309, 0.012], ["N", 0.9996, 0.332, 0.0128], ["Ga", 0.1685, 0.6696, 0.0511], ["Ga", 0.3329, 0.0, 0.0495], ["Ga", 0.1673, 0.1653, 0.0499], ["Ga", 0.3339, 0.5001, 0.0505], ["Ga", 0.5004, 0.833, 0.05], ["Ga", 0.4993, 0.3335, 0.0494], ["Ga", 0.6663, 0.6656, 0.0498], ["Ga", 0.8336, 0.0002, 0.0497], ["Ga", 0.6677, 0.1672, 0.0502], ["Ga", 0.8311, 0.5, 0.0507], ["Ga", 0.0006, 0.8331, 0.0495], ["Ga", 0.9995, 0.331, 0.051], ["N", 0.0, 0.5, 0.0626], ["N", 0.1667, 0.8333, 0.0626], ["N", 0.0, 0.0, 0.0626], ["N", 0.1667, 0.3333, 0.0626], ["N", 0.3333, 0.6667, 0.0626], ["N", 0.3333, 0.1667, 0.0626], ["N", 0.5, 0.5, 0.0626], ["N", 0.6667, 0.8333, 0.0626], ["N", 0.5, 0.0, 0.0626], ["N", 0.6667, 0.3333, 0.0626], ["N", 0.8333, 0.6667, 0.0626], ["N", 0.8333, 0.1667, 0.0626], ["Ga", 0.0, 0.5, 0.1005], ["Ga", 0.1667, 0.8333, 0.1005], ["Ga", 0.0, 0.0, 0.1005], ["Ga", 0.1667, 0.3333, 0.1005], ["Ga", 0.3333, 0.6667, 0.1005], ["Ga", 0.3333, 0.1667, 0.1005], ["Ga", 0.5, 0.5, 0.1005], ["Ga", 0.6667, 0.8333, 0.1005], ["Ga", 0.5, 0.0, 0.1005], ["Ga", 0.6667, 0.3333, 0.1005], ["Ga", 0.8333, 0.6667, 0.1005], ["Ga", 0.8333, 0.1667, 0.1005], ["N", 0.1667, 0.6667, 0.1129], ["N", 0.3333, 1.0, 0.1129], ["N", 0.1667, 0.1667, 0.1129], ["N", 0.3333, 0.5, 0.1129], ["N", 0.5, 0.8333, 0.1129], ["N", 0.5, 0.3333, 0.1129], ["N", 0.6667, 0.6667, 0.1129], ["N", 0.8333, 1.0, 0.1129], ["N", 0.6667, 0.1667, 0.1129], ["N", 0.8333, 0.5, 0.1129], ["N", 0.0, 0.8333, 0.1129], ["N", 1.0, 0.3333, 0.1129], ["Ga", 0.1667, 0.6667, 0.1507], ["Ga", 0.3333, 1.0, 0.1507], ["Ga", 0.1667, 0.1667, 0.1507], ["Ga", 0.3333, 0.5, 0.1507], ["Ga", 0.5, 0.8333, 0.1507], ["Ga", 0.5, 0.3333, 0.1507], ["Ga", 0.6667, 0.6667, 0.1507], ["Ga", 0.8333, 1.0, 0.1507], ["Ga", 0.6667, 0.1667, 0.1507], ["Ga", 0.8333, 0.5, 0.1507], ["Ga", 0.0, 0.8333, 0.1507], ["Ga", 1.0, 0.3333, 0.1507], ["N", 0.0, 0.5, 0.1631], ["N", 0.1667, 0.8333, 0.1631], ["N", 0.0, 0.0, 0.1631], ["N", 0.1667, 0.3333, 0.1631], ["N", 0.3333, 0.6667, 0.1631], ["N", 0.3333, 0.1667, 0.1631], ["N", 0.5, 0.5, 0.1631], ["N", 0.6667, 0.8333, 0.1631], ["N", 0.5, 0.0, 0.1631], ["N", 0.6667, 0.3333, 0.1631], ["N", 0.8333, 0.6667, 0.1631], ["N", 0.8333, 0.1667, 0.1631], ["Ga", 0.0, 0.5, 0.201], ["Ga", 0.1667, 0.8333, 0.201], ["Ga", 0.0, 0.0, 0.201], ["Ga", 0.1667, 0.3333, 0.201], ["Ga", 0.3333, 0.6667, 0.201], ["Ga", 0.3333, 0.1667, 0.201], ["Ga", 0.5, 0.5, 0.201], ["Ga", 0.6667, 0.8333, 0.201], ["Ga", 0.5, 0.0, 0.201], ["Ga", 0.6667, 0.3333, 0.201], ["Ga", 0.8333, 0.6667, 0.201], ["Ga", 0.8333, 0.1667, 0.201], ["N", 0.1667, 0.6667, 0.2133], ["N", 0.3333, 1.0, 0.2133], ["N", 0.1667, 0.1667, 0.2133], ["N", 0.3333, 0.5, 0.2133], ["N", 0.5, 0.8333, 0.2133], ["N", 0.5, 0.3333, 0.2133], ["N", 0.6667, 0.6667, 0.2133], ["N", 0.8333, 1.0, 0.2133], ["N", 0.6667, 0.1667, 0.2133], ["N", 0.8333, 0.5, 0.2133], ["N", 0.0, 0.8333, 0.2133], ["N", 1.0, 0.3333, 0.2133], ["H", 0.3333, 1.0, 0.2331], ["H", 0.1667, 0.1667, 0.2331], ["H", 0.3333, 0.5, 0.2331], ["H", 0.5, 0.8333, 0.2331], ["H", 0.6667, 0.6667, 0.2331], ["H", 0.6667, 0.1667, 0.2331], ["H", 0.8333, 0.5, 0.2331], ["H", 0.0, 0.8333, 0.2331], ["H", 1.0, 0.3333, 0.2331], ["N", 0.9432, 0.1684, 0.7128], ["O", 0.6975, 0.5341, 0.6717], ["Al", 0.7557, 0.0888, 0.7053], ["O", 0.9723, 0.7917, 0.9203], ["Al", 0.9902, 0.0613, 0.7901], ["Al", 0.1945, 0.327, 0.8941], ["Ca", 0.368, 0.8369, 0.9446], ["O", 0.8492, 0.1766, 0.9631], ["O", 0.7481, 0.7789, 0.7201], ["O", 0.7956, 0.1499, 0.58], ["Ca", 0.9686, 0.3039, 0.6077], ["Ca", 0.7961, 0.2939, 0.9306], ["N", 0.2295, 0.058, 0.618], ["Ca", 0.4699, 0.5773, 0.8033], ["Ca", 0.9542, 0.0118, 0.6647], ["O", 0.8691, 0.5071, 0.9193], ["Ca", 0.1424, 0.1288, 0.7236], ["Ca", 0.0918, 0.6477, 0.9261], ["N", 0.5944, 0.9305, 0.7176], ["Al", 0.8168, 0.6243, 0.9287], ["O", 0.1738, 0.7162, 0.6919], ["Ca", 0.0977, 0.5849, 0.6565], ["Ca", 0.8851, 0.5325, 0.5919], ["N", 0.088, 0.2053, 0.7649], ["Ca", 0.6026, 0.8174, 0.756], ["Ca", 0.1373, 0.3465, 0.8182], ["O", 0.9387, 0.4192, 0.6866], ["N", 0.7411, 0.733, 0.6234], ["O", 0.853, 0.6766, 0.9631], ["Al", 0.9493, 0.2263, 0.7497], ["Al", 0.1369, 0.1343, 0.5983], ["Ca", 0.4657, 0.4575, 0.6911], ["Ca", 0.3506, 0.1589, 0.6543], ["O", 0.1587, 0.4619, 0.6295], ["Ca", 0.3, 0.2303, 0.7787], ["Ca", 0.7013, 0.9867, 0.9392], ["O", 0.1745, 0.1262, 0.6798], ["Ca", 0.2515, 0.448, 0.748], ["Al", 0.5838, 0.6763, 0.9428], ["O", 0.1737, 0.3343, 0.9662], ["Ca", 0.806, 0.9735, 0.6049], ["O", 0.643, 0.8143, 0.5778], ["Al", 0.6593, 0.8312, 0.699], ["O", 0.0504, 0.4844, 0.5766], ["Ca", 0.5204, 0.6415, 0.6422], ["O", 0.3821, 0.361, 0.7302], ["O", 0.4153, 0.3895, 0.6441], ["Ca", 0.7598, 0.3711, 0.6582], ["O", 0.3725, 0.1774, 0.9624], ["O", 0.8223, 0.6818, 0.5756], ["N", 0.2526, 0.475, 0.9162], ["O", 0.0024, 0.9856, 0.9641], ["O", 0.5241, 0.7704, 0.924], ["Ca", 0.5513, 0.9834, 0.6546], ["O", 0.0916, 0.8808, 0.7303], ["Ca", 0.4756, 0.3386, 0.6011], ["Ca", 0.3594, 0.7071, 0.7022], ["Al", 0.3101, 0.0159, 0.5901], ["N", 0.8225, 0.5207, 0.7374], ["Ca", 0.721, 0.0545, 0.8066], ["O", 0.6623, 0.3187, 0.9637], ["Ca", 0.3721, 0.6766, 0.8933], ["O", 0.3221, 0.0691, 0.8668], ["Al", 0.8494, 0.3932, 0.7193], ["O", 0.8252, 0.2232, 0.7724], ["O", 0.6939, 0.1816, 0.6279], ["O", 0.2462, 0.5243, 0.7898], ["O", 0.2157, 0.1999, 0.9111], ["O", 0.2817, 0.8071, 0.9041], ["O", 0.6027, 0.5961, 0.7704], ["Al", 0.8149, 0.6573, 0.6472], ["O", 0.3478, 0.3502, 0.8142], ["O", 0.825, 0.9262, 0.7779], ["Ca", 0.4887, 0.0692, 0.7217], ["N", 0.1936, 0.8291, 0.5808], ["N", 0.1369, 0.3015, 0.8617], ["O", 0.5064, 0.5329, 0.5807], ["O", 0.0157, 0.1381, 0.6247], ["Al", 0.2833, 0.4911, 0.9509], ["Ca", 0.2115, 0.9325, 0.7707], ["Ca", 0.1698, 0.9077, 0.6867], ["N", 0.6725, 0.3442, 0.5824], ["Ca", 0.2118, 0.9824, 0.903], ["O", 0.6458, 0.5872, 0.9235], ["N", 0.0169, 0.4148, 0.7362], ["O", 0.1307, 0.0293, 0.7984], ["Ca", 0.5787, 0.4037, 0.7506], ["N", 0.1624, 0.8239, 0.9606], ["Ca", 0.8511, 0.6753, 0.7022], ["Al", 0.2998, 0.6935, 0.7783], ["O", 0.527, 0.6816, 0.6838], ["O", 0.3276, 0.6821, 0.7442], ["Ca", 0.4298, 0.8245, 0.5908], ["Ca", 0.2324, 0.1598, 0.8416], ["Ca", 0.435, 0.3439, 0.93], ["O", 0.6784, 0.0901, 0.8478], ["Ca", 0.5196, 0.082, 0.8761], ["O", 0.5358, 0.1622, 0.9194], ["Al", 0.5168, 0.1614, 0.9531], ["Ca", 0.1924, 0.3187, 0.6537], ["Ca", 0.0283, 0.1654, 0.94], ["O", 0.4123, 0.0352, 0.679], ["O", 0.679, 0.8123, 0.9648], ["O", 0.3112, 0.166, 0.5746], ["Ca", 0.8294, 0.745, 0.7585], ["O", 0.9452, 0.807, 0.6658], ["O", 0.2834, 0.6337, 0.9655], ["O", 0.1573, 0.2929, 0.581], ["O", 0.996, 0.9951, 0.58], ["Ca", 0.0242, 0.8313, 0.6086], ["O", 0.2159, 0.4424, 0.6914], ["O", 0.4587, 0.5215, 0.9614], ["Ca", 0.9393, 0.4599, 0.7745], ["O", 0.9469, 0.1235, 0.8186], ["N", 0.489, 0.0397, 0.5817], ["O", 0.4701, 0.8, 0.7908], ["Ca", 0.2571, 0.5118, 0.593], ["O", 0.145, 0.7065, 0.777], ["O", 0.4547, 0.7922, 0.63], ["N", 0.9097, 0.5726, 0.6342], ["O", 0.8531, 0.1393, 0.9094], ["O", 0.4042, 0.1305, 0.7565], ["O", 0.7098, 0.2264, 0.7086], ["Al", 0.678, 0.681, 0.5904], ["Ca", 0.1044, 0.6717, 0.7329], ["Al", 0.6576, 0.1807, 0.5938], ["O", 0.5292, 0.0191, 0.9653], ["Al", 0.0104, 0.8393, 0.9536], ["O", 0.741, 0.9801, 0.6755], ["Ca", 0.8878, 0.145, 0.865], ["Al", 0.0445, 0.3602, 0.7036]]}, "structure_after_r2scan": {"lattice_angstrom": [[9.567, 5.524, 0.0], [-9.567, 5.524, 0.0], [0.0, 0.0, 51.698]], "sites_fractional": [["Ga", 0.0082, 0.4944, 0.5446], ["Ga", 0.1676, 0.8318, 0.5452], ["Ga", 0.0, 0.0, 0.5437], ["Ga", 0.1637, 0.3238, 0.5465], ["Ga", 0.3292, 0.6655, 0.5343], ["Ga", 0.3326, 0.169, 0.5392], ["Ga", 0.5038, 0.5056, 0.5441], ["Ga", 0.6661, 0.8348, 0.5421], ["Ga", 0.4955, 0.0141, 0.5449], ["Ga", 0.6635, 0.3354, 0.5464], ["Ga", 0.8358, 0.6721, 0.5407], ["Ga", 0.8269, 0.1669, 0.5444], ["N", 0.1621, 0.6637, 0.5294], ["N", 0.3305, 0.9992, 0.5291], ["N", 0.1622, 0.1664, 0.5298], ["N", 0.3305, 0.4962, 0.5321], ["N", 0.4974, 0.8383, 0.5318], ["N", 0.5028, 0.3414, 0.5303], ["N", 0.6649, 0.6689, 0.5295], ["N", 0.832, 0.0017, 0.5313], ["N", 0.6648, 0.1702, 0.5306], ["N", 0.8387, 0.5011, 0.5323], ["N", 0.0038, 0.8374, 0.5302], ["N", 0.0006, 0.3264, 0.5316], ["Ga", 0.1625, 0.6665, 0.4917], ["Ga", 0.333, 0.9991, 0.4924], ["Ga", 0.1651, 0.1664, 0.4926], ["Ga", 0.3326, 0.4957, 0.4924], ["Ga", 0.5023, 0.8374, 0.4923], ["Ga", 0.5021, 0.3349, 0.4928], ["Ga", 0.6664, 0.6665, 0.4922], ["Ga", 0.8345, 0.0015, 0.4932], ["Ga", 0.6665, 0.1677, 0.4933], ["Ga", 0.8337, 0.4988, 0.4938], ["Ga", 0.0016, 0.835, 0.4928], ["Ga", 0.0001, 0.3318, 0.4936], ["N", 0.0, 0.5, 0.4801], ["N", 0.1667, 0.8333, 0.4801], ["N", 0.0, 0.0, 0.4801], ["N", 0.1667, 0.3333, 0.4801], ["N", 0.3333, 0.6667, 0.4801], ["N", 0.3333, 0.1667, 0.4801], ["N", 0.5, 0.5, 0.4801], ["N", 0.6667, 0.8333, 0.4801], ["N", 0.5, 0.0, 0.4801], ["N", 0.6667, 0.3333, 0.4801], ["N", 0.8333, 0.6667, 0.4801], ["N", 0.8333, 0.1667, 0.4801], ["Ga", 0.0, 0.5, 0.4422], ["Ga", 0.1667, 0.8333, 0.4422], ["Ga", 0.0, 0.0, 0.4422], ["Ga", 0.1667, 0.3333, 0.4422], ["Ga", 0.3333, 0.6667, 0.4422], ["Ga", 0.3333, 0.1667, 0.4422], ["Ga", 0.5, 0.5, 0.4422], ["Ga", 0.6667, 0.8333, 0.4422], ["Ga", 0.5, 0.0, 0.4422], ["Ga", 0.6667, 0.3333, 0.4422], ["Ga", 0.8333, 0.6667, 0.4422], ["Ga", 0.8333, 0.1667, 0.4422], ["N", 0.1667, 0.6667, 0.4299], ["N", 0.3333, 1.0, 0.4299], ["N", 0.1667, 0.1667, 0.4299], ["N", 0.3333, 0.5, 0.4299], ["N", 0.5, 0.8333, 0.4299], ["N", 0.5, 0.3333, 0.4299], ["N", 0.6667, 0.6667, 0.4299], ["N", 0.8333, 1.0, 0.4299], ["N", 0.6667, 0.1667, 0.4299], ["N", 0.8333, 0.5, 0.4299], ["N", 0.0, 0.8333, 0.4299], ["N", 1.0, 0.3333, 0.4299], ["Ga", 0.1667, 0.6667, 0.392], ["Ga", 0.3333, 1.0, 0.392], ["Ga", 0.1667, 0.1667, 0.392], ["Ga", 0.3333, 0.5, 0.392], ["Ga", 0.5, 0.8333, 0.392], ["Ga", 0.5, 0.3333, 0.392], ["Ga", 0.6667, 0.6667, 0.392], ["Ga", 0.8333, 1.0, 0.392], ["Ga", 0.6667, 0.1667, 0.392], ["Ga", 0.8333, 0.5, 0.392], ["Ga", 0.0, 0.8333, 0.392], ["Ga", 1.0, 0.3333, 0.392], ["N", 0.0, 0.5, 0.3796], ["N", 0.1667, 0.8333, 0.3796], ["N", 0.0, 0.0, 0.3796], ["N", 0.1667, 0.3333, 0.3796], ["N", 0.3333, 0.6667, 0.3796], ["N", 0.3333, 0.1667, 0.3796], ["N", 0.5, 0.5, 0.3796], ["N", 0.6667, 0.8333, 0.3796], ["N", 0.5, 0.0, 0.3796], ["N", 0.6667, 0.3333, 0.3796], ["N", 0.8333, 0.6667, 0.3796], ["N", 0.8333, 0.1667, 0.3796], ["Ga", 0.0, 0.5, 0.3418], ["Ga", 0.1667, 0.8333, 0.3418], ["Ga", 0.0, 0.0, 0.3418], ["Ga", 0.1667, 0.3333, 0.3418], ["Ga", 0.3333, 0.6667, 0.3418], ["Ga", 0.3333, 0.1667, 0.3418], ["Ga", 0.5, 0.5, 0.3418], ["Ga", 0.6667, 0.8333, 0.3418], ["Ga", 0.5, 0.0, 0.3418], ["Ga", 0.6667, 0.3333, 0.3418], ["Ga", 0.8333, 0.6667, 0.3418], ["Ga", 0.8333, 0.1667, 0.3418], ["N", 0.1667, 0.6667, 0.3294], ["N", 0.3333, 1.0, 0.3294], ["N", 0.1667, 0.1667, 0.3294], ["N", 0.3333, 0.5, 0.3294], ["N", 0.5, 0.8333, 0.3294], ["N", 0.5, 0.3333, 0.3294], ["N", 0.6667, 0.6667, 0.3294], ["N", 0.8333, 1.0, 0.3294], ["N", 0.6667, 0.1667, 0.3294], ["N", 0.8333, 0.5, 0.3294], ["N", 0.0, 0.8333, 0.3294], ["N", 1.0, 0.3333, 0.3294], ["H", 0.3333, 1.0, 0.3097], ["H", 0.1667, 0.1667, 0.3097], ["H", 0.3333, 0.5, 0.3097], ["H", 0.5, 0.8333, 0.3097], ["H", 0.6667, 0.6667, 0.3097], ["H", 0.6667, 0.1667, 0.3097], ["H", 0.8333, 0.5, 0.3097], ["H", 0.0, 0.8333, 0.3097], ["H", 1.0, 0.3333, 0.3097], ["Ga", 0.0027, 0.5012, 0.0066], ["Ga", 0.1714, 0.8345, 0.9966], ["Ga", 0.0006, 0.9987, 0.9995], ["Ga", 0.1675, 0.3304, 0.0012], ["Ga", 0.328, 0.6618, 0.0001], ["Ga", 0.337, 0.1663, 0.9978], ["Ga", 0.4965, 0.502, 0.999], ["Ga", 0.6707, 0.831, 0.9994], ["Ga", 0.5057, 0.001, 0.0014], ["Ga", 0.6681, 0.3327, 0.9992], ["Ga", 0.8355, 0.6674, 0.999], ["Ga", 0.8343, 0.1673, 0.9977], ["N", 0.1681, 0.6692, 0.0132], ["N", 0.3366, 0.0007, 0.0119], ["N", 0.17, 0.1641, 0.0119], ["N", 0.333, 0.4997, 0.0131], ["N", 0.4998, 0.8289, 0.0115], ["N", 0.5016, 0.3372, 0.0112], ["N", 0.667, 0.6624, 0.0118], ["N", 0.8344, 0.0008, 0.0118], ["N", 0.6714, 0.1691, 0.0128], ["N", 0.8336, 0.4999, 0.0119], ["N", 0.0018, 0.8322, 0.012], ["N", 0.0005, 0.3323, 0.0127], ["Ga", 0.1688, 0.6697, 0.0508], ["Ga", 0.3331, 0.0002, 0.0495], ["Ga", 0.1675, 0.1653, 0.0497], ["Ga", 0.3339, 0.5003, 0.0504], ["Ga", 0.5003, 0.8328, 0.0498], ["Ga", 0.4995, 0.3337, 0.0493], ["Ga", 0.6665, 0.6658, 0.0497], ["Ga", 0.8337, 0.0003, 0.0495], ["Ga", 0.6678, 0.1672, 0.0501], ["Ga", 0.8313, 0.5001, 0.0505], ["Ga", 0.0008, 0.8335, 0.0494], ["Ga", 0.9995, 0.331, 0.0508], ["N", 0.0, 0.5, 0.0626], ["N", 0.1667, 0.8333, 0.0626], ["N", 0.0, 0.0, 0.0626], ["N", 0.1667, 0.3333, 0.0626], ["N", 0.3333, 0.6667, 0.0626], ["N", 0.3333, 0.1667, 0.0626], ["N", 0.5, 0.5, 0.0626], ["N", 0.6667, 0.8333, 0.0626], ["N", 0.5, 0.0, 0.0626], ["N", 0.6667, 0.3333, 0.0626], ["N", 0.8333, 0.6667, 0.0626], ["N", 0.8333, 0.1667, 0.0626], ["Ga", 0.0, 0.5, 0.1005], ["Ga", 0.1667, 0.8333, 0.1005], ["Ga", 0.0, 0.0, 0.1005], ["Ga", 0.1667, 0.3333, 0.1005], ["Ga", 0.3333, 0.6667, 0.1005], ["Ga", 0.3333, 0.1667, 0.1005], ["Ga", 0.5, 0.5, 0.1005], ["Ga", 0.6667, 0.8333, 0.1005], ["Ga", 0.5, 0.0, 0.1005], ["Ga", 0.6667, 0.3333, 0.1005], ["Ga", 0.8333, 0.6667, 0.1005], ["Ga", 0.8333, 0.1667, 0.1005], ["N", 0.1667, 0.6667, 0.1129], ["N", 0.3333, 1.0, 0.1129], ["N", 0.1667, 0.1667, 0.1129], ["N", 0.3333, 0.5, 0.1129], ["N", 0.5, 0.8333, 0.1129], ["N", 0.5, 0.3333, 0.1129], ["N", 0.6667, 0.6667, 0.1129], ["N", 0.8333, 1.0, 0.1129], ["N", 0.6667, 0.1667, 0.1129], ["N", 0.8333, 0.5, 0.1129], ["N", 0.0, 0.8333, 0.1129], ["N", 1.0, 0.3333, 0.1129], ["Ga", 0.1667, 0.6667, 0.1507], ["Ga", 0.3333, 1.0, 0.1507], ["Ga", 0.1667, 0.1667, 0.1507], ["Ga", 0.3333, 0.5, 0.1507], ["Ga", 0.5, 0.8333, 0.1507], ["Ga", 0.5, 0.3333, 0.1507], ["Ga", 0.6667, 0.6667, 0.1507], ["Ga", 0.8333, 1.0, 0.1507], ["Ga", 0.6667, 0.1667, 0.1507], ["Ga", 0.8333, 0.5, 0.1507], ["Ga", 0.0, 0.8333, 0.1507], ["Ga", 1.0, 0.3333, 0.1507], ["N", 0.0, 0.5, 0.1631], ["N", 0.1667, 0.8333, 0.1631], ["N", 0.0, 0.0, 0.1631], ["N", 0.1667, 0.3333, 0.1631], ["N", 0.3333, 0.6667, 0.1631], ["N", 0.3333, 0.1667, 0.1631], ["N", 0.5, 0.5, 0.1631], ["N", 0.6667, 0.8333, 0.1631], ["N", 0.5, 0.0, 0.1631], ["N", 0.6667, 0.3333, 0.1631], ["N", 0.8333, 0.6667, 0.1631], ["N", 0.8333, 0.1667, 0.1631], ["Ga", 0.0, 0.5, 0.201], ["Ga", 0.1667, 0.8333, 0.201], ["Ga", 0.0, 0.0, 0.201], ["Ga", 0.1667, 0.3333, 0.201], ["Ga", 0.3333, 0.6667, 0.201], ["Ga", 0.3333, 0.1667, 0.201], ["Ga", 0.5, 0.5, 0.201], ["Ga", 0.6667, 0.8333, 0.201], ["Ga", 0.5, 0.0, 0.201], ["Ga", 0.6667, 0.3333, 0.201], ["Ga", 0.8333, 0.6667, 0.201], ["Ga", 0.8333, 0.1667, 0.201], ["N", 0.1667, 0.6667, 0.2133], ["N", 0.3333, 1.0, 0.2133], ["N", 0.1667, 0.1667, 0.2133], ["N", 0.3333, 0.5, 0.2133], ["N", 0.5, 0.8333, 0.2133], ["N", 0.5, 0.3333, 0.2133], ["N", 0.6667, 0.6667, 0.2133], ["N", 0.8333, 1.0, 0.2133], ["N", 0.6667, 0.1667, 0.2133], ["N", 0.8333, 0.5, 0.2133], ["N", 0.0, 0.8333, 0.2133], ["N", 1.0, 0.3333, 0.2133], ["H", 0.3333, 1.0, 0.2331], ["H", 0.1667, 0.1667, 0.2331], ["H", 0.3333, 0.5, 0.2331], ["H", 0.5, 0.8333, 0.2331], ["H", 0.6667, 0.6667, 0.2331], ["H", 0.6667, 0.1667, 0.2331], ["H", 0.8333, 0.5, 0.2331], ["H", 0.0, 0.8333, 0.2331], ["H", 1.0, 0.3333, 0.2331], ["N", 0.9198, 0.1846, 0.7162], ["O", 0.6791, 0.5274, 0.6711], ["Al", 0.7408, 0.0989, 0.7056], ["O", 0.9741, 0.7911, 0.9203], ["Al", 0.9862, 0.0661, 0.7901], ["Al", 0.2122, 0.3232, 0.8927], ["Ca", 0.372, 0.8374, 0.9434], ["O", 0.8512, 0.1752, 0.9628], ["O", 0.8019, 0.8374, 0.715], ["O", 0.7954, 0.158, 0.5802], ["Ca", 0.9264, 0.3145, 0.6156], ["Ca", 0.7989, 0.2923, 0.93], ["N", 0.2219, 0.0601, 0.617], ["Ca", 0.4716, 0.5812, 0.804], ["Ca", 0.9247, 0.9657, 0.6603], ["O", 0.8712, 0.5068, 0.9203], ["Ca", 0.0243, 0.0537, 0.7245], ["Ca", 0.0923, 0.6501, 0.9263], ["N", 0.5889, 0.9353, 0.7185], ["Al", 0.8189, 0.6245, 0.9293], ["O", 0.1833, 0.726, 0.6948], ["Ca", 0.0696, 0.5955, 0.6598], ["Ca", 0.8673, 0.5274, 0.5914], ["N", 0.076, 0.2096, 0.7653], ["Ca", 0.5973, 0.8275, 0.759], ["Ca", 0.1447, 0.3383, 0.816], ["O", 0.9294, 0.4368, 0.691], ["N", 0.7498, 0.7359, 0.6248], ["O", 0.8569, 0.6798, 0.9633], ["Al", 0.9376, 0.2402, 0.7528], ["Al", 0.1279, 0.1431, 0.6003], ["Ca", 0.4442, 0.4502, 0.6953], ["Ca", 0.3182, 0.1531, 0.6555], ["O", 0.1151, 0.4474, 0.6377], ["Ca", 0.292, 0.2252, 0.772], ["Ca", 0.7059, 0.9877, 0.9378], ["O", 0.1277, 0.0957, 0.6813], ["Ca", 0.2426, 0.4475, 0.749], ["Al", 0.5848, 0.6771, 0.9425], ["O", 0.1756, 0.3352, 0.9662], ["Ca", 0.8062, 0.9912, 0.6036], ["O", 0.6488, 0.8196, 0.5781], ["Al", 0.6654, 0.8484, 0.6995], ["O", 0.0381, 0.4816, 0.5796], ["Ca", 0.5254, 0.6287, 0.6458], ["O", 0.4025, 0.3865, 0.7358], ["O", 0.3815, 0.383, 0.6482], ["Ca", 0.7275, 0.3462, 0.6633], ["O", 0.3785, 0.1803, 0.9627], ["O", 0.8268, 0.6926, 0.5758], ["N", 0.2716, 0.4671, 0.916], ["O", 0.0055, 0.9873, 0.9639], ["O", 0.5269, 0.7703, 0.923], ["Ca", 0.5279, 0.9658, 0.6534], ["O", 0.0751, 0.8712, 0.7346], ["Ca", 0.4617, 0.3356, 0.6008], ["Ca", 0.3613, 0.7063, 0.7052], ["Al", 0.3072, 0.0135, 0.5899], ["N", 0.8138, 0.5322, 0.74], ["Ca", 0.721, 0.0674, 0.808], ["O", 0.6669, 0.3187, 0.9639], ["Ca", 0.3722, 0.6685, 0.892], ["O", 0.3356, 0.0738, 0.8656], ["Al", 0.8362, 0.3994, 0.723], ["O", 0.8204, 0.24, 0.7765], ["O", 0.6809, 0.1604, 0.6277], ["O", 0.2496, 0.5268, 0.7919], ["O", 0.2207, 0.1911, 0.9107], ["O", 0.2792, 0.7978, 0.9035], ["O", 0.6193, 0.6294, 0.7719], ["Al", 0.8081, 0.6331, 0.6462], ["O", 0.3647, 0.3491, 0.8083], ["O", 0.8261, 0.9381, 0.7761], ["Ca", 0.4765, 0.0714, 0.7222], ["N", 0.1877, 0.8273, 0.5808], ["N", 0.1612, 0.305, 0.8599], ["O", 0.5197, 0.5379, 0.5806], ["O", 0.0058, 0.1391, 0.6256], ["Al", 0.2889, 0.4898, 0.9506], ["Ca", 0.2108, 0.9297, 0.7741], ["Ca", 0.1638, 0.9081, 0.6904], ["N", 0.6593, 0.3356, 0.5826], ["Ca", 0.2164, 0.981, 0.9002], ["O", 0.6488, 0.5877, 0.9238], ["N", 0.0083, 0.4279, 0.7402], ["O", 0.126, 0.034, 0.7984], ["Ca", 0.5875, 0.4262, 0.7576], ["N", 0.166, 0.8239, 0.9607], ["Ca", 0.8321, 0.6635, 0.7019], ["Al", 0.298, 0.6949, 0.7811], ["O", 0.5363, 0.6855, 0.6875], ["O", 0.3271, 0.6877, 0.7471], ["Ca", 0.4319, 0.8115, 0.5891], ["Ca", 0.2572, 0.1663, 0.8378], ["Ca", 0.4357, 0.3455, 0.93], ["O", 0.6949, 0.1084, 0.8491], ["Ca", 0.5341, 0.0931, 0.8756], ["O", 0.5443, 0.1585, 0.9197], ["Al", 0.5212, 0.1618, 0.9532], ["Ca", 0.1562, 0.3052, 0.66], ["Ca", 0.036, 0.168, 0.9388], ["O", 0.406, 0.0445, 0.6779], ["O", 0.6777, 0.8136, 0.9645], ["O", 0.3241, 0.1644, 0.5737], ["Ca", 0.8424, 0.761, 0.7581], ["O", 0.9546, 0.773, 0.6647], ["O", 0.2857, 0.6325, 0.9648], ["O", 0.1825, 0.3093, 0.5831], ["O", 0.996, 0.0083, 0.5798], ["Ca", 0.0191, 0.8385, 0.6061], ["O", 0.2099, 0.4408, 0.6983], ["O", 0.4636, 0.5236, 0.962], ["Ca", 0.939, 0.4761, 0.7784], ["O", 0.9422, 0.1242, 0.8191], ["N", 0.4837, 0.0266, 0.5821], ["O", 0.4671, 0.8029, 0.7942], ["Ca", 0.2324, 0.5159, 0.6036], ["O", 0.1416, 0.7047, 0.7806], ["O", 0.4268, 0.7485, 0.6282], ["N", 0.8705, 0.5178, 0.6341], ["O", 0.8635, 0.1436, 0.909], ["O", 0.3996, 0.1133, 0.7583], ["O", 0.6941, 0.2373, 0.7092], ["Al", 0.6821, 0.6876, 0.5914], ["Ca", 0.1025, 0.675, 0.7353], ["Al", 0.6472, 0.1731, 0.5938], ["O", 0.5299, 0.0175, 0.9655], ["Al", 0.0155, 0.842, 0.9533], ["O", 0.7348, 0.9906, 0.6751], ["Ca", 0.9029, 0.1536, 0.864], ["Al", 0.0339, 0.3732, 0.7076]]}, "definitions": "The barrier for holes is the channel's valence edge less the insulator's, and that for electrons is the insulator's conduction edge less the channel's. By our own rule, the glass's valence edge passes over one filled level for every 20 anions, which in oxides usually puts it 0.2 to 0.7 eV under the highest, and with nitrogen can put it further. Its conduction edge passes over up to as many empty levels that are spread over fewer than ten atoms.", "run_times": ["r²SCAN and HSE06 on the channel's crystal (4 atoms): 11 s on 16 vCPUs (Intel Xeon).", "melt, quench and vibrations of the glass with PET-MAD, 6 runs (117 atoms): 1,423 to 1,613 s each on 4 vCPUs (AMD EPYC).", "r²SCAN relaxation of the glass in the DFT code, 6 runs (117 atoms): 205 to 832 s each on 16 vCPUs (AMD EPYC, Intel Xeon).", "levels of the glass in the DFT code, once with HSE06 and twice with dielectric-dependent PBE0, 6 runs (117 atoms): 397 to 1,168 s each on 16 vCPUs (Intel Xeon).", "melt and quench of the insulator on the channel with PET-MAD, 10 runs (299 atoms): 683 to 2,043 s each on 16 vCPUs (AMD EPYC).", "r²SCAN relaxation of the stack in the DFT code, 10 runs (389 atoms): 645 to 1,623 s each on 16 vCPUs (AMD EPYC, Intel Xeon)."]}